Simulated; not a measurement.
{"formula": "Na2TiSi4O11·2H2O", "space_group": "P42_12", "property": "elastic stiffness", "method": {"name": "r²SCAN, from the stresses under strains of about 1% with the atoms relaxed, at 0 K", "program": "dft", "known_error": "In our tests of r²SCAN on semiconductors and insulators without moments, the bulk modulus was typically 6% from the measured one (167 crystals), and the shear modulus 4%, mostly too high (57)."}, "notes": ["The constants are the independent ones, in Voigt's notation, with x along a and y in the plane of a and b.", "The first three moduli are a polycrystal's, as Hill's means of Reuss's and Voigt's bounds, and they give the sound speeds and the Debye temperature. The hydrostatic bulk modulus is a single crystal's, in the limit of zero pressure. The minimum conductivity is Cahill's estimate of what vibrations alone would carry in the same solid fully disordered, at high temperature, and isn't the crystal's.", "An elastically stable crystal can still have unstable vibrations.", "The remaining notes are on the crystal's structure and ground state.", "A real form can lie above another if it is made at high pressure or temperature. DFT can also misrank two forms, as r²SCAN puts rutile above anatase, and hcp Co above bcc.", "In a wide-gap oxide of Ti, V, Nb, Ta, Mo or W, the gap in r²SCAN is typically 0 to 15% below the measured edge of absorption, by our tests."], "values": {"bulk_modulus_GPa": 51.9, "shear_modulus_GPa": 27.8, "young_modulus_GPa": 70.7, "poisson_ratio": 0.27, "elastically_stable": true, "elastic_constants_GPa": {"C11": 108, "C12": 53.8, "C13": 29.8, "C33": 58.0, "C44": 20.5, "C66": 55.2}, "density_g_per_cm3": 2.41, "hydrostatic_bulk_modulus_GPa": 48.0, "bulk_modulus_bounds_GPa": [48.0, 55.8], "shear_modulus_bounds_GPa": [25.5, 30.0], "universal_anisotropy_index": 1.0, "bulk_over_shear_modulus": 1.87, "young_moduli_along_x_y_z_GPa": [77.3, 77.3, 47.1], "linear_compressibilities_along_x_y_z_per_TPa": [3.69, 3.69, 13.4], "longitudinal_sound_speed_km_per_s": 6.08, "transverse_sound_speed_km_per_s": 3.4, "mean_sound_speed_km_per_s": 3.78, "debye_temperature_K": 491, "minimum_lattice_thermal_conductivity_W_per_m_K": 1.4}, "structure": {"cell": {"a": 7.354, "c": 10.679}, "sites": [["Na", "4d", 0, 0, 0.1672], ["Ti", "2c", 0, 0.5, 0.218], ["H", "8g", 0.1284, 0.2791, 0.0128], ["Si", "8g", 0.1792, 0.7424, 0.6458], ["O", "2c", 0, 0.5, 0.0572], ["O", "4e", 0.1493, 0.1493, 0], ["O", "4f", 0.2868, 0.2868, 0.5], ["O", "8g", 0.0383, 0.2481, 0.675], ["O", "8g", 0.1131, 0.7311, 0.2619]], "relaxed_in": "r²SCAN", "starting_structure": "a measured one from the Crystallography Open Database"}, "ground_state": {"method": "r²SCAN", "program": "dft", "energy_above_hull_meV_per_atom": 11, "magnetic_order": "none"}, "notes_on_the_results": {"notes": ["The remaining notes are on the crystal's structure and ground state.", "The crystal lies 11 meV per atom above another structure of this formula, a measured one (COD 9001637) in space group P2_1/c."]}, "run_times": {"this_property": ["r²SCAN relaxation in a fixed cell for the elastic constants, 5 runs (48 atoms, 36 k-points): from 14 s (1 step) to 72 s (7 steps) on 16 vCPUs (AMD EPYC), summing to 4.2 min."]}}